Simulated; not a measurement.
{"formula": "Lu2Co(SO4)2(TeO3)2", "space_group": "P-1", "property": "magnetic ground state among collinear orders", "method": {"name": "r²SCAN+U (U = 2.3 eV on Co)", "program": "dft", "known_error": "On oxides and halides with a U in our tests, it told rightly whether a magnet has a net moment or is an antiferromagnet in 158 of 184, missed measured ordered moments by 0.3 μB on average, and gave an order to 10 of 11 that really have none. Its competing phases and elements may have used one too. Put on one zero, their energies agreed within 0.13 meV per atom in nine of ten, but about one magnetic run in fifty ended in another state."}, "notes": ["The moments are spins alone, and a site's is that within a sphere whose radius is about 0.4 of its atom's shortest bond.", "A label such as O2 counts that element's sites, in the structure's order.", "The values with spin–orbit coupling rest on a further run, with no atom moved and the spins started along c. All the others leave it out.", "In our tests on oxides, the gap in r²SCAN with a U missed measured ones by 0.5 eV on average, and was about as often too wide as too narrow."], "caution": "Some of these results are doubtful; see the notes after them.", "values": {"magnetic_order": "ferromagnetic", "kind_of_order_is_decided_in_this_method": false, "net_moment_μB_per_formula_unit": 3.0, "magnetisation_T": 0.12, "site_moments_μB": {"Co": 2.61, "O2": 0.04, "O7": 0.03}, "with_spin_orbit": {"sizes_of_spin_moments_μB": {"Co": 2.61}, "net_spin_moment_μB_per_formula_unit": 3.0}, "without_it_on_the_same_k_points": {"sizes_of_spin_moments_μB": {"Co": 2.61}, "net_spin_moment_μB_per_formula_unit": 3.0}, "list_of_orders": [{"order": "spins opposed in all of the Co–Co pairs at 5.41 Å, all at 8.01 Å and all at 8.06 Å", "energy_meV_per_magnetic_atom": -0.7}, {"order": "spins opposed in all of the Co–Co pairs at 5.41 Å, all at 8.01 Å and none at 8.06 Å", "energy_meV_per_magnetic_atom": -0.7}, {"order": "spins opposed in all of the Co–Co pairs at 5.41 Å, none at 8.01 Å and none at 8.06 Å", "energy_meV_per_magnetic_atom": -0.7}, {"order": "spins opposed in all of the Co–Co pairs at 5.41 Å, none at 8.01 Å and all at 8.06 Å", "energy_meV_per_magnetic_atom": -0.7}, {"order": "parallel spins", "energy_meV_per_magnetic_atom": 0}]}, "structure": {"cell": {"a": 5.41, "b": 8.063, "c": 8.006, "alpha": 112.52, "beta": 107, "gamma": 96.84}, "sites": [["Lu", "2i", 0.3363, 0.2677, 0.4703], ["Co", "1a", 0, 0, 0], ["Te", "2i", 0.3684, 0.7317, 0.8492], ["S", "2i", 0.0865, 0.7853, 0.2765], ["O", "2i", 0.037, 0.2179, 0.9159], ["O", "2i", 0.052, 0.7984, 0.7609], ["O", "2i", 0.1227, 0.3115, 0.6833], ["O", "2i", 0.2075, 0.9775, 0.4299], ["O", "2i", 0.2997, 0.6856, 0.2745], ["O", "2i", 0.3697, 0.5707, 0.6063], ["O", "2i", 0.4014, 0.083, 0.166]], "relaxed_in": "r²SCAN+U (U = 2.3 eV on Co)", "starting_structure": "a calculated one from the Materials Project"}, "ground_state": {"method": "r²SCAN+U", "program": "dft", "energy_above_hull_meV_per_atom": 0}, "notes_on_the_results": {"notes": ["By their coarse meshes of k-points, the list's energies can be several meV off.", "The lowest orders that were compared lie within 1 meV per magnetic atom of each other, so in this method the crystal would order only below about 10 K, if at all, unless other pairs of spins couple more strongly.", "The magnetic order is undecided, since the lowest states are too close to rank with confidence. One of them has opposed spins and no net moment, and the values are for another.", "No state is clearly lower than this one, of those found from nine collinear starts. The list's distances and energies, per Co, are from rougher runs with fewer k-points, on the structure relaxed from parallel spins. With the full k-points, and relaxed only where that promised a gain, the best other state lies 0.7 meV per Co lower. That is so slight that parallel spins are shown by convention. The gap depends on the order: in r²SCAN+U and on the same k-points, another state, with opposed spins and no net moment, has a gap that is 0.11 eV wider. The list leaves out further states, from 0.0 up.", "The electrons with a U may settle in several states, and this is the lowest that a search found in this cell."]}}